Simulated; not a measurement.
{"step": "Ta(NH)Br4* → TaBr4* + NH*", "face": "ε-TaN(10-11)", "about": "Part of a network of reactions for the thermal atomic layer deposition of TaN on itself. The slab was cut from the crystal at rev-vdW-DF2's lattice (a = 5.210, c = 2.913 Å), and is 9.2 Å thick, with its lowest 58% of atoms held and N outermost. In rev-vdW-DF2 it had the lowest surface energy of 12 endings with the film's own formula, of 4 low-index faces that aren't polar, each in its smallest cell. In rev-vdW-DF2's tests of this slab with Cl, CO and an adatom, a finer k-mesh than the energies' moved an energy of adsorption by up to 0.02 eV (0.7%), a wider cell (where the site was the same) by 0.006 eV (0.3%), and more held layers by 0.03 eV (1.1%), where the percentages are of those energies' mean size. Vibrations are taken on a rigid slab, so by the reduced mass the stretch of a bond to one of its N, other than H's, can be a quarter or more too low. The film is taken to be this form of the crystal, though it may grow in another, or be amorphous.", "method": "Plane-wave PAW DFT in our DFT code. rev-vdW-DF2 made the structures and vibrations, from starts that learned potentials proposed, and r²SCAN+rVV10, optB88-vdW and RPBE are single points on those structures. optB88-vdW is close kin to rev-vdW-DF2, so their agreement shows little, and RPBE has no dispersion, so it binds large fragments too weakly. A star marks what is adsorbed. Each fragment is alone in its cell on a clean face, where a film that grows is crowded and rough. Energies are electronic, with no zero-point energy unless they say so. The slab is Ta48N48, with its lowest 56 atoms held, in a cell of 1.12 nm² by 27.5 Å, with a dipole correction. Its k-mesh is 2×2 shifted for structures and 3×3 shifted for energies, which are extrapolated from a Gaussian smearing of 0.2 eV. Each energy had a search for lower electronic states. rev-vdW-DF2's also tested for a magnet, and the other methods have spin only where it found one. Wavenumbers are with the slab held still, so by the reduced mass the stretch of a bond to one of its atoms is too low, by up to about half where that atom is much the lighter. Reactants and products are each at their lowest found, and apart, from runs that aren't among those timed here. Atoms count as bonded within 1.22 times the sum of their covalent radii plus 0.1 Å, and hollows of different stacking aren't told apart.", "search": "The learned potential PET-MAD began 18 scans and 40 guesses with the bonds half made, and refined the lowest, which it also tried at 24 other places. Another learned potential climbed from 32 copies of the lowest tops. DFT tried 2 of the lowest paths, and a lower one may exist. Moves between sites and conformers are taken to be faster than the step. One calculator jumped between all these structures, which is the likely cause of any warning on its trajectory's energy.", "known_errors": ["Against 15 barriers of small molecules on Ru, Rh, Ir and NiAl, derived from measurements (three are those of functionals that match molecular beams, one of them RPBE), the mean absolute error was 0.41 eV (46% of the mean size) in rev-vdW-DF2, 0.50 (55%) in r²SCAN+rVV10, 0.35 (39%) in optB88-vdW and 0.16 (18%) in RPBE. On average rev-vdW-DF2 put the 7 from the gas 0.56 eV (77%) too low, the 5 splittings on the surface 0.29 eV (31%) too low and the 3 recombinations 0.28 eV (22%) too high. In rev-vdW-DF2, 29 differences between them of over 0.2 eV (0.87 on average) were 58% off, and 86% had the right sign. So rev-vdW-DF2 missed our pass mark (0.2 eV and 25%, with differences under 50% off and 85% right in sign). RPBE met it. Trends between faces are barely tested. No measured case had a halogen, a precursor or a large ligand, or was on Mo or a silicide.", "In all 26 whole reactions that were checked against tabulated enthalpies (of metal halides, carbonyls and RuO₄), all four methods put the way from the gaseous precursor to the film too far uphill, by a mean 1.6 to 1.9 eV a molecule (47% to 57% of the mean size). Their spread doesn't show this error, and how it's shared among the steps is unknown.", "A random 162 steps were searched again on PET-MAD alone, about three times as hard and from another seed. In rev-vdW-DF2 its top was over 0.1 eV lower (about 14% of a typical barrier) in 24, and that much higher in 11. Only 10 of the lower ones were converged saddles that lead to the products, and those were at most 0.5 eV lower.", "As a test of the program alone, VASP made r²SCAN+rVV10 single points on the same structures for 1099 steps of smaller fragments without spin. Its barriers differed from our DFT code's by a mean 0.004 eV (0.6% of their mean size), and by at most 0.03."], "outcome": "The top is a saddle that was converged on DFT's forces, with a negative curvature along its mode. DFT relaxations from its two sides gave the structures before and after it. Those could stop at 0.05 eV/Å, so either may be a shelf and no true minimum.", "top_above_the_reactants_eV": {"rev-vdW-DF2": 1.03, "r²SCAN+rVV10": 1.13, "optB88-vdW": 1.01, "RPBE": 0.86, "range": "0.27 eV, 27% of their mean size (0.12 eV without RPBE)"}, "reaction_energy_eV": {"rev-vdW-DF2": -0.56, "r²SCAN+rVV10": -0.57, "optB88-vdW": -0.52, "RPBE": -0.55, "range": "0.05 eV, 9% of their mean size (0.05 eV without RPBE)", "signs": "agree"}, "rates": {"about": "By transition-state theory, at kT/h over the highest in free energy of the top and the two sides, with no tunnelling, diffusion or count of equivalent paths. Where two fragments meet, a constant is per site, and is to be multiplied by both coverages. The adsorbate's atoms vibrate harmonically on a rigid slab, with imaginary modes and those under 50 cm⁻¹ raised to that, which understates the entropy of what is loosely bound.", "°C": [200, 300, 400], "forward": {"rev-vdW-DF2_zero_point_change_to_the_top_eV": 0.0, "rev-vdW-DF2_prefactor_over_the_top_at_300_°C_per_s": "2.3e+12", "log10_rate_constant_per_s": {"rev-vdW-DF2": [1.4, 3.4, 4.7], "r²SCAN+rVV10": [0.4, 2.5, 3.9], "optB88-vdW": [1.6, 3.5, 4.8], "RPBE": [3.2, 4.8, 5.9], "range": [2.8, 2.3, 2.0], "range_without_RPBE": [1.2, 1.0, 0.9]}}, "backward": {"rev-vdW-DF2_zero_point_change_to_the_top_eV": 0.01, "rev-vdW-DF2_prefactor_over_the_top_at_300_°C_per_s": "2.0e+12", "log10_rate_constant_per_s": {"rev-vdW-DF2": [-4.7, -1.7, 0.3], "r²SCAN+rVV10": [-5.9, -2.7, -0.5], "optB88-vdW": [-4.1, -1.3, 0.7], "RPBE": [-2.9, -0.2, 1.6], "range": [3.0, 2.5, 2.1], "range_without_RPBE": [1.8, 1.4, 1.2]}}}, "in_rev-vdW-DF2": {"apart": {"Ta(NH)Br4*": "Ta to 1 N and 2 Ta; Br to 1 Ta (×2); Br to 2 Ta; N to 2 Ta", "TaBr4*": "Ta to 2 N and 4 Ta; Br to 2 Ta; Br to 1 Ta (×2)", "NH*": "N to 3 Ta"}, "along_the_path": {"before": {"eV_against_the_top_on_the_structures_mesh": -1.04, "parting_Ta1–N6_Å": 2.0, "bonded": "Ta to 1 N and 2 Ta; Br to 1 Ta (×2); Br to 2 Ta; N to 2 Ta"}, "top": {"eV_against_the_top_on_the_structures_mesh": 0.0, "parting_Ta1–N6_Å": 3.06, "bonded": "Ta to 1 N and 2 Ta; Br to 1 Ta; Br to 2 Ta; N to 2 Ta"}, "after": {"eV_against_the_top_on_the_structures_mesh": -0.07, "parting_Ta1–N6_Å": 3.8, "bonded": "Ta to 1 N and 2 Ta; Br to 1 Ta; Br to 2 Ta; N to 3 Ta"}}, "at_the_top": {"bonds_to_the_slab_Å": {"Ta1–N(s)": [1.94], "Ta1–Ta(s)": [3.13, 3.14], "Br3–Ta(s)": [2.73], "Br5–Ta(s)": [2.7, 2.91], "N6–Ta(s)": [2.03, 2.08]}, "own_bonds_Å": {"Ta1–Br2": 2.47, "Ta1–Br3": 2.58, "Ta1–Br4": 2.48, "Ta1–Br5": 2.75, "N6–H7": 1.02}, "bader_charge_e": -1.21, "bader_charges_e": {"Ta1": 1.89, "Br2": -0.5, "Br3": -0.51, "Br4": -0.52, "Br5": -0.58, "N6": -1.38, "H7": 0.38}, "work_function_eV": {"clean": 4.28, "with_it": 4.6}, "d_band_centre_of_the_bonded_atoms_when_clean_eV": 0.9, "largest_move_of_a_slab_atom_Å": 0.21, "wavenumbers_cm-1": "4i 30 36 43 55 69 78 105 118 127 148 165 170 193 237 246 479 593 613 812 3395", "structure_Å": "Ta1 0.00 0.00 1.91; Br2 0.18 2.18 3.07; Br3 -2.57 0.05 2.16; Br4 0.64 -1.97 3.27; Br5 2.69 0.39 1.51; N6 -1.40 -2.33 0.50; H7 -1.18 -2.63 1.46; Ta(s) 1.35 -0.69 -0.84; Ta(s) -1.99 -0.62 -0.43; N(s) -0.21 0.42 0.02; Ta(s) 3.51 1.97 -0.52; Ta(s) -0.61 -3.27 -1.19"}}, "run_times": ["a search for a fragment's poses with the learned potential PET-MAD (103 atoms): 1,155 s on 16 vCPUs (AMD EPYC).", "a search for a step's saddles with the learned potential PET-MAD (103 atoms): 777 s on 16 vCPUs (AMD EPYC).", "rev-vdW-DF2 search for a saddle and its ends in our DFT code, with the learned potential PET-MAD choosing the steps (103 atoms): 1,282 s on 16 vCPUs (AMD EPYC).", "rev-vdW-DF2 relaxation of a slab in our DFT code (96 atoms): 72 s on 16 vCPUs (AMD EPYC).", "rev-vdW-DF2 single point on a slab in our DFT code, with a search for lower electronic states, 3 runs (96 to 103 atoms): 88 to 674 s each on 16 vCPUs (AMD EPYC, Intel Xeon).", "r²SCAN+rVV10 single point on a slab in our DFT code, with a search for lower electronic states, 2 runs (96 to 103 atoms): 280 to 333 s each on 16 vCPUs (AMD EPYC).", "optB88-vdW single point on a slab in our DFT code, with a search for lower electronic states, 2 runs (96 to 103 atoms): 127 to 180 s each on 16 vCPUs (Intel Xeon).", "RPBE single point on a slab in our DFT code, with a search for lower electronic states, 2 runs (96 to 103 atoms): 89 to 103 s each on 16 vCPUs (AMD EPYC, Intel Xeon).", "searches for saddles and their ends with a learned potential, and not DFT (103 atoms): 15 s on one shared H100.", "rev-vdW-DF2 force constants of an adsorbate by finite differences in our DFT code, 2 runs (103 atoms): 842 to 855 s each on 16 vCPUs (AMD EPYC, Intel Xeon)."]}